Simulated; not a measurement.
{"formula": "SiO2", "space_group": "Cc", "property": "point defect", "of": {"defect": "interstitial Cu"}, "method": {"name": "r²SCAN supercell at one k-point, searched from several starting structures in PBEsol, corrected for its size, and set against HSE06's band edges", "program": "VASP 6.6.1, with our DFT code for the band edges and the permittivity, and pydefect 0.10.1 for the correction", "known_error": "Twenty-nine levels of Ti to Cu, nearly all in tetrahedral semiconductors, were 0.2 eV from measured ones on average, but both in gaps of over 3.5 eV were 0.8 too high; formation energies were 0.5 eV off for Schottky and Frenkel pairs, nearly all in halides, and a like calculation of neutral oxygen vacancies was 0.8 eV off."}, "notes": ["Charges from +3 to −1 were calculated, in a supercell of 48 atoms whose images lie 9.6 Å apart. There, at one mean-value k-point, away from Γ, VASP relaxed 13 defect structures with PBEsol, and then, with r²SCAN, the best at each charge that the defect held. A relaxation stops, often at its first step in the second functional, once it is predicted to gain under 4 meV more in the first or 8 meV in the second, and that gain is counted. One that runs out of steps may have up to 50 meV left. The size correction (after Kumagai and Oba) uses a static permittivity of 3.7 to 3.9 by axis.", "Each charge's spin was chosen at a k-point that splits degenerate levels, and in PBEsol unless another came close there, so a higher one may be the true one. Only its likeliest places were calculated, so a lower one may have been missed. Only the nearest neighbours are listed, so longer bonds may be left out.", "The remaining notes are on the crystal's structure and ground state.", "The gap in r²SCAN is typically 20 to 30% too narrow, by our tests."], "caution": "Some of these results are doubtful; see the notes after them.", "structure": {"cell": {"a": 5.053, "b": 8.613, "c": 8.282, "beta": 91.94}, "sites": [["Si", "4a", 0, 0.1262, 0], ["Si", "4a", 0.0026, 0.2096, 0.6257], ["O", "4a", 0.2995, 0.1562, 0.0661], ["O", "4a", 0.301, 0.2705, 0.6041], ["O", "4a", 0.4402, 0.4433, 0.0183], ["O", "4a", 0.4624, 0.328, 0.313]], "relaxed_in": "r²SCAN", "starting_structure": "a calculated one from the Materials Project"}, "values": {"stable_charges": null, "transition_levels": null, "formation_energy_with_fermi_level_at_valence_band_top_eV": null, "formation_energy_with_fermi_level_in_mid_gap_eV": null}, "ground_state": {"method": "r²SCAN", "program": "our DFT code", "energy_above_hull_meV_per_atom": 8, "magnetic_order": "none"}, "notes_on_the_results": {"notes": ["The band edges are HSE06's, by our DFT code, 7.5 eV apart. Aligned by the mean electrostatic potential, HSE06's valence-band top lies 0.88 eV below r²SCAN's, and its conduction-band bottom 0.27 eV above r²SCAN's, whose gap is 6.35 eV with the supercell's settings. Unless it is said below, a deep level stays put while those edges move, so its depth changes by that edge's shift.", "The defect's levels aren't settled, since at a charge of +3 and +2 the whole cell rearranged. Started from the same rearrangement, the perfect supercell gains nothing that matters in PBEsol, so the rearrangement is the defect's own, and reaches too far for this cell.", "The study goes on without counting those runs of the defect, so none of the numbers below is settled. That leaves no calculated state at a charge of +3 and +2, though one there may be stable. It may lie far lower, so any formation energy below may be far too high, and any charge beyond those that were calculated is a guess. As the Fermi level rises through the gap, the defect's charge goes from +1 to 0, then −1. (+1/0) lies 5.36 eV above the valence-band top and 2.14 eV below the conduction-band bottom. (0/−1) lies 6.07 eV above the valence-band top and 1.43 eV below the conduction-band bottom.", "At a charge of +1, it has 3 O at 2.03 Å. At a charge of 0, with one unpaired electron and 68% of the atoms' spin on one Cu, it has 1 O at 2.32 Å. At a charge of −1, it has 1 Si at 2.40 Å and 2 O at 2.80 to 2.89 Å.", "Formation energy, not settled: 2.17 eV with the Fermi level in mid-gap (−1.57 eV at the valence-band top and 2.36 eV at the conduction-band bottom), under the conditions of growth that favour the defect most, with a chemical potential, counted from the element at 0 K, of 0.00 eV for Cu, in equilibrium with elemental Cu. Where the energy is below zero, the defect would form until it had moved the Fermi level.", "At a charge of 0 the defect can capture a hole from the valence-band top, which frees 5.36 eV. Its luminescence isn't settled, since its levels aren't, so these numbers are only for information. The atoms then rearrange, by 17.6 amu^½ Å in mass-weighted distance, and give 1.69 eV to phonons, so the emission peaks at 3.68 eV. Of that relaxation, 0.40 eV is the correction for the cell's size, mostly for the ions' polarisation beyond it. The motion and its forces are only those within the cell. An atom moves by 1.5 Å or more, so that distance is too long if a like site lies nearer. By the forces that set off that motion, the phonons' mean energy is 42 meV, and so the Huang–Rhys factor is 40. That makes the band 0.62 eV wide at half its height in the cold, and 0.76 eV at 300 K. The two states' parabolas cross 2.0 eV up, which is the classical barrier to capture without light. Any error in HSE06's gap passes into these energies.", "At a charge of +3 and +2 at least one starting structure didn't settle, or rearranged the whole cell, and is left out. Where Cu has a partly filled d or f shell, its levels are less sure, since r²SCAN misplaces such a shell.", "These further numbers aren't settled. States at a charge of +3 and +2 aren't counted, since the whole cell rearranged. If they are counted, then by r²SCAN's own states, at +3, +2, +1, 0 and −1, (+2/+1) lies 0.54 eV above the valence-band top, and the uncounted state at a charge of +3 misses being stable by 0.71 eV.", "The remaining notes are on the crystal's structure and ground state.", "The crystal lies 8 meV per atom above another structure of this formula, a measured one (COD 9005017) in space group P3_221."]}, "run_times": {"this_property": ["Our DFT code, r²SCAN single point (12 atoms, 48 k-points): 7 s on 4 vCPUs (AMD EPYC).", "Our DFT code, HSE06 single point with band energies (12 atoms, 30 k-points, bands at 1 k-point): 33 s on 16 vCPUs (AMD EPYC).", "Our DFT code, r²SCAN single point with band energies (12 atoms, 108 k-points, bands at 4 k-points): 13 s on 4 vCPUs (AMD EPYC).", "Our DFT code, r²SCAN DFPT Γ-point phonons, permittivity and Born charges with their ground state (12 atoms, 48 k-points, further k-points of its own for the field's response): 19 s on 16 vCPUs (AMD EPYC).", "pydefect, finite-size charge corrections, 17 runs: 2 to 3 s each on 4 vCPUs, summing to 35 s.", "Its runs, timed or not, include those on the perfect crystal, and any on an element, but not those behind its hull of competing phases."]}}